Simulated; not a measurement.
{"formula": "Y2HfPd9", "space_group": "P4/mmm", "property": "optical response and colour of a metal", "method": {"name": "r²SCAN", "program": "dft", "known_error": "In our tests on 21 metals, its reflectance near 633 nm missed the measured one by 4 percentage points in the median, but by 19 to 28 in copper, TiN and AuAl₂, and in an earlier test by 38 in VN."}, "notes": ["The spectrum is that of independent particles, without local fields or spin–orbit coupling. The free electrons' damping isn't calculated, but taken as 0.1 eV. The transitions between bands are smeared by 0.1 eV, and their lifetimes, which would smooth peaks and dips, are left out.", "A reflectance is a flat surface's at normal incidence, and the colour is that of its mirror reflection in daylight. They and ε are means over polarisations. The film is free-standing and has that mean ε, and the sunlight is AM1.5G. The sphere is far smaller than the wavelength, and a value for a range is a mean over photon energy.", "The lowest plasmon is taken as the first energy at which ε₁ rises through zero with an ε₂ under 2, or under 5 if that zero is sharp. The strongest peak of energy loss can lie far higher. Over 8 eV ε₁ often grazes zero, so the plasmon can be many eV wide, and another zero could have counted. Its energy hasn't been tested against measurement."], "values": {"unscreened_plasma_energy_of_free_electrons_eV": 4.03, "polarisation_of_plasmon_and_onset": "none, as they are those of the mean ε", "lowest_plasmon_eV": 9.52, "interband_onset_eV": null, "reflectance_percent": {"450 nm": 60, "550 nm": 56, "633 nm": 53, "650 nm": 52}, "permittivity_at_633_nm": {"ε1": 27, "ε2": 23}, "interband_ε2": {"0.5 eV": 15, "0.75 eV": 5.1, "1 eV": 10, "1.25 eV": 4.3, "1.5 eV": 4.4, "2 eV": 24, "3 eV": 22, "5 eV": 9.6}, "colour_CIELAB": {"L*": 80, "a*": -1, "b*": -4, "C*": 4}, "sunlight_absorbed_by_an_opaque_piece_percent": 50, "daylight_through_a_10_nm_film_percent": 13, "width_of_hyperbolic_range_eV": 0.0, "absorption_of_a_small_sphere_in_water_um2_per_um3": {"400 to 700 nm": 7.5, "700 to 1350 nm": 3.6}, "mean_interband_ε2_from_800_to_2500_nm": 6.7}, "structure": {"cell": {"a": 4.055, "c": 12.175}, "sites": [["Y", "2g", 0, 0, 0.332], ["Hf", "1a", 0, 0, 0], ["Pd", "1c", 0.5, 0.5, 0], ["Pd", "2e", 0, 0.5, 0.5], ["Pd", "2h", 0.5, 0.5, 0.3289], ["Pd", "4i", 0, 0.5, 0.1573]], "relaxed_in": "r²SCAN", "starting_structure": "a calculated one from the Alexandria database"}, "ground_state": {"method": "r²SCAN", "program": "dft", "energy_above_hull_meV_per_atom": 0, "magnetic_order": "none"}, "notes_on_the_results": {"notes": ["The mean ε₁ first rises through zero at 0.86 eV, but with an ε₂ of 7.8 that is too damped to count as a plasmon. The lowest zero that is sharp, or has little loss, is the plasmon at 9.52 eV.", "Up to 8 eV, the mean ε₂ of the transitions between bands has local peaks of 10 at 1.0 eV and 34 at 2.5 eV. It is already over 1 at 0.3 eV, the lowest energy that is looked at, so no onset is given. A clear window, in which it stays under 1 just above the plasmon, is looked for only where the plasmon lies under 5 eV.", "Between 0.5 and 5 eV, a small sphere of it in water absorbs with its most prominent peak at 0.82 eV, where its cross-section for each volume is 12 μm² per μm³ and ε is −3.1 + 5.7i for the polarisation that absorbs most. By 5 eV that cross-section has risen further, to 56. The sphere's plasmon needs ε₁ near −3.5 and a small ε₂.", "From 3.77 eV to 4.05 eV, ε₁ is negative for one polarisation and positive for another, and that is the widest of several such stretches. But to count as hyperbolic it has to be larger in size than ε₂ in both, and no such range is 0.05 eV wide. Within that stretch it comes nearest at 3.98 eV, where ε is −0.70 + 14i across c and 0.74 + 15i along c."]}, "run_times": {"this_property": ["r²SCAN single point with independent-particle optics (12 atoms, 288 k-points, 226 bands, k·p interpolation between the k-points): 3.5 min on 4 vCPUs (AMD EPYC)."]}}